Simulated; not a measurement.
{"formula": "CoV2O6", "space_group": "C2/c", "property": "orbital make-up of the electronic states", "method": {"name": "r²SCAN+U (U = 2.3 eV on Co and 1 eV on V), with Löwdin's projections of the states", "program": "our DFT code", "known_error": "In our tests on eleven compounds of Cr to Ni, VASP's U, which acts on other orbitals than our DFT code's, gave the d states 1 to 9 points more of the valence edge, in one made the lowest empty state another band's, and moved the d states' centre up by up to 0.4 eV and the anion's p down by up to 0.6 in the five where those were compared, while another choice of orbitals often changes a share by 10 to 60% of itself."}, "notes": ["Our DFT code projects the states on free atoms' orbitals, made orthogonal by Löwdin's method, and our own script averages over energy, so counts and shares are approximate.", "A shell's centre is the mean energy of the middle 80% of its filled states, over all its element's atoms, and its marks are the means around their 10% and 90% points. Its count includes its share of the bonds, so a formally empty shell has one too.", "What a shell has below the lowest energy that is counted, as in the 2s bands of N, O and F, is left out, so its count can be short.", "Energies are from the valence-band top, and states are counted down to −12 eV. A shell may have gaps between its marks, so its centre is a mean and needn't be a level. Weight in a distant band can pull a mark far out, and the centre too.", "The U lowers the filled states of the shell that it acts on and raises the empty ones, so these figures depend on its size.", "The shares of the highest filled and the lowest empty state are means over any states that are degenerate with them. Those within 0.3 eV can differ, since a flatter band nearby can outweigh that state.", "The rest of the states lies in shells that aren't named, such as most elements' outer s, or in no orbital, as between the atoms. Most metals' empty p shells aren't projected on, so their neighbours' counts and shares take in part of that weight.", "The remaining notes are on the crystal's structure and ground state.", "In our tests on oxides, the gap in r²SCAN with a U missed measured ones by 0.5 eV on average, and was about as often too wide as too narrow.", "r²SCAN+U can choose the wrong magnetic order, or give one to a crystal that really has none."], "caution": "The crystal's structure or ground state is in some doubt; see the notes after the results.", "values": {"filled_shells": {"Co 3d": {"electrons_per_atom": 7.1, "centre_eV": -2.43, "lower_mark_eV": -5.1, "upper_mark_eV": -0.2}, "V 3d": {"electrons_per_atom": 2.9, "centre_eV": -3.92, "lower_mark_eV": -5.1, "upper_mark_eV": -1.8}, "O 2p": {"electrons_per_atom": 4.8, "centre_eV": -3.02, "lower_mark_eV": -5.0, "upper_mark_eV": -1.1}}, "shares_within_0.3_eV_of_the_valence_band_top_percent": {"Co 3d": 72, "O 2p": 23, "V 3d": 5, "the rest": 1}, "shares_within_0.3_eV_of_the_conduction_band_bottom_percent": {"V 3d": 73, "O 2p": 20, "Co 3d": 3, "the rest": 4}, "shares_of_the_highest_filled_state_percent": {"Co 3d": 70, "O 2p": 25, "V 3d": 4, "the rest": 1}, "shares_of_the_lowest_empty_state_percent": {"V 3d": 77, "O 2p": 19, "the rest": 3}, "other_spins_edge_below_the_valence_band_top_eV": 0.34, "other_spins_edge_above_the_conduction_band_bottom_eV": 0.03, "top_and_bottom_have_opposite_spins": true}, "structure": {"cell": {"a": 9.936, "b": 8.926, "c": 5.78, "beta": 110.71}, "sites": [["Co", "4e", 0, 0.0868, 0.25], ["V", "8f", 0.2048, 0.4084, 0.2406], ["O", "8f", 0.1143, 0.0819, 0.6432], ["O", "8f", 0.1404, 0.4919, 0.9448], ["O", "8f", 0.148, 0.2338, 0.2215]], "relaxed_in": "r²SCAN+U (U = 2.3 eV on Co and 1 eV on V)", "starting_structure": "a calculated one from the Alexandria database"}, "ground_state": {"method": "r²SCAN+U", "program": "our DFT code", "energy_above_hull_meV_per_atom": 0, "magnetic_order": "ferromagnetic", "kind_of_order_is_decided_in_this_method": false}, "notes_on_the_results": {"notes": ["The remaining notes are on the crystal's structure and ground state.", "The magnetic order is undecided, since the lowest states are too close to rank with confidence.", "The gap depends on the order: in r²SCAN+U and on the same k-points, another state, with opposed spins and no net moment, has a gap that is 0.07 eV wider.", "The electrons with a U may settle in several states, and this is the lowest that a search found in this cell."]}, "run_times": {"this_property": ["Our DFT code, r²SCAN+U single point with density of states (18 atoms, 80 k-points, 810-point k-mesh for the density of states, spin-polarised): 47 s on 16 vCPUs (AMD EPYC)."]}}